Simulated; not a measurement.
{"step": "CH2CCN* → CH2CC* + N*", "face": "θ-CuAl₂(101)", "about": "Part of a network of reactions for the thermal atomic layer deposition of CuAl2 on itself. The slab was cut from the crystal at rev-vdW-DF2's lattice (a = 6.044, c = 4.870 Å), and is 6.3 Å thick, with its lowest 42% of atoms held and Al and Cu outermost. In rev-vdW-DF2 its surface energy is 20% above that of the lowest face that was tried, (001), at chemical potentials midway between those of the film's equilibria with its two neighbouring solids. In rev-vdW-DF2's tests of this slab with Cl, CO and an adatom, a finer k-mesh than the energies' moved an energy of adsorption by up to 0.03 eV (2.5%), a wider cell (where the site was the same) by 0.01 eV (1.1%), and more held layers by 0.11 eV (10.4%), where the percentages are of those energies' mean size. By rev-vdW-DF2's static energies this ending would take up more Al even at the film's Al-poor limit, so a lone fragment here binds to a face that would probably be partly covered. The film is taken to be this form of the crystal, though it may grow in another, or be amorphous.", "method": "Plane-wave PAW DFT in our DFT code. rev-vdW-DF2 made the structures and vibrations, from starts that learned potentials proposed, and r²SCAN+rVV10, optB88-vdW and RPBE are single points on those structures. optB88-vdW is close kin to rev-vdW-DF2, so their agreement shows little, and RPBE has no dispersion, so it binds large fragments too weakly. A star marks what is adsorbed. Each fragment is alone in its cell on a clean face, where a film that grows is crowded and rough. Energies are electronic, with no zero-point energy unless they say so. The slab is Al48Cu24, with its lowest 30 atoms held, in a cell of 1.41 nm² by 22.5 Å, with a dipole correction. Its k-mesh is 2×2 shifted for structures and 3×3 shifted for energies, which are extrapolated from a Gaussian smearing of 0.2 eV. Each energy had a search for lower electronic states. rev-vdW-DF2's also tested for a magnet, and the other methods have spin only where it found one. Wavenumbers are with the slab held still, so by the reduced mass the stretch of a bond to one of its atoms is too low, by up to about half where that atom is much the lighter. Reactants and products are each at their lowest found, and apart, from runs that aren't among those timed here. Atoms count as bonded within 1.22 times the sum of their covalent radii plus 0.1 Å, and hollows of different stacking aren't told apart.", "search": "The learned potential PET-MAD began 18 scans and 40 guesses with the bonds half made, and refined the lowest, which it also tried at 24 other places. Another learned potential climbed from 32 copies of the lowest tops. DFT tried 2 of the lowest paths, and a lower one may exist. Moves between sites and conformers are taken to be faster than the step. One calculator jumped between all these structures, which is the likely cause of any warning on its trajectory's energy.", "known_errors": ["Against 15 barriers of small molecules on Ru, Rh, Ir and NiAl, derived from measurements (three are those of functionals that match molecular beams, one of them RPBE), the mean absolute error was 0.41 eV (46% of the mean size) in rev-vdW-DF2, 0.50 (55%) in r²SCAN+rVV10, 0.35 (39%) in optB88-vdW and 0.16 (18%) in RPBE. On average rev-vdW-DF2 put the 7 from the gas 0.56 eV (77%) too low, the 5 splittings on the surface 0.29 eV (31%) too low and the 3 recombinations 0.28 eV (22%) too high. In rev-vdW-DF2, 29 differences between them of over 0.2 eV (0.87 on average) were 58% off, and 86% had the right sign. So rev-vdW-DF2 missed our pass mark (0.2 eV and 25%, with differences under 50% off and 85% right in sign). RPBE met it. Trends between faces are barely tested. No measured case had a halogen, a precursor or a large ligand, or was on Mo or a silicide.", "A random 162 steps were searched again on PET-MAD alone, about three times as hard and from another seed. In rev-vdW-DF2 its top was over 0.1 eV lower (about 14% of a typical barrier) in 24, and that much higher in 11. Only 10 of the lower ones were converged saddles that lead to the products, and those were at most 0.5 eV lower.", "As a test of the program alone, VASP made r²SCAN+rVV10 single points on the same structures for 1099 steps of smaller fragments without spin. Its barriers differed from our DFT code's by a mean 0.004 eV (0.6% of their mean size), and by at most 0.03."], "outcome": "The top is a saddle that was converged on DFT's forces, with a negative curvature along its mode. DFT relaxations from its two sides gave the structures before and after it. Those could stop at 0.05 eV/Å, so either may be a shelf and no true minimum.", "top_above_the_reactants_eV": {"rev-vdW-DF2": 0.79, "r²SCAN+rVV10": 0.81, "optB88-vdW": 0.68, "RPBE": 1.2, "range": "0.52 eV, 60% of their mean size (0.13 eV without RPBE)"}, "reaction_energy_eV": {"rev-vdW-DF2": -0.82, "r²SCAN+rVV10": -0.67, "optB88-vdW": -0.96, "RPBE": -0.27, "range": "0.69 eV, 101% of their mean size (0.29 eV without RPBE)", "signs": "agree"}, "rates": {"about": "By transition-state theory, at kT/h over the highest in free energy of the top and the two sides, with no tunnelling, diffusion or count of equivalent paths. Where two fragments meet, a constant is per site, and is to be multiplied by both coverages. The adsorbate's atoms vibrate harmonically on a rigid slab, with imaginary modes and those under 50 cm⁻¹ raised to that, which understates the entropy of what is loosely bound.", "°C": [200, 300, 400], "forward": {"rev-vdW-DF2_zero_point_change_to_the_top_eV": -0.08, "rev-vdW-DF2_prefactor_over_the_top_at_300_°C_per_s": "1.8e+12", "log10_rate_constant_per_s": {"rev-vdW-DF2": [4.7, 6.1, 7.0], "r²SCAN+rVV10": [4.5, 5.9, 6.8], "optB88-vdW": [5.8, 7.0, 7.8], "RPBE": [0.3, 2.4, 3.9], "range": [5.5, 4.6, 3.9], "range_without_RPBE": [1.3, 1.1, 1.0]}}, "backward": {"rev-vdW-DF2_zero_point_change_to_the_top_eV": -0.03, "rev-vdW-DF2_prefactor_over_the_top_at_300_°C_per_s": "7.9e+12", "log10_rate_constant_per_s": {"rev-vdW-DF2": [-3.8, -0.9, 1.2], "r²SCAN+rVV10": [-2.6, 0.2, 2.1], "optB88-vdW": [-4.3, -1.3, 0.8], "RPBE": [-2.5, 0.2, 2.2], "range": [1.8, 1.5, 1.4], "range_without_RPBE": [1.7, 1.5, 1.3]}}}, "in_rev-vdW-DF2": {"apart": {"CH2CCN*": "C to 1 Cu; C to 1 Al and 1 Cu; N to 1 Al", "CH2CC*": "C to 3 Al; C to 1 Al and 1 Cu; C to 1 Cu", "N*": "N to 4 Al"}, "along_the_path": {"before": {"eV_against_the_top_on_the_structures_mesh": -0.48, "parting_C5–N6_Å": 1.46, "bonded": "C to 1 Al; C to 1 Al and 1 Cu; C to 2 Al and 1 Cu; N to 3 Al"}, "top": {"eV_against_the_top_on_the_structures_mesh": 0.0, "parting_C5–N6_Å": 1.78, "bonded": "C to 1 Al; C to 1 Al and 1 Cu; C to 2 Al and 1 Cu; N to 4 Al"}, "after": {"eV_against_the_top_on_the_structures_mesh": -1.55, "parting_C5–N6_Å": 2.91, "bonded": "C to 1 Al; C to 1 Cu; C to 1 Al and 1 Cu; N to 4 Al"}}, "at_the_top": {"bonds_to_the_slab_Å": {"C1–Al(s)": [2.09], "C4–Al(s)": [1.99], "C4–Cu(s)": [2.3], "C5–Al(s)": [1.94, 2.34], "C5–Cu(s)": [2.14], "N6–Al(s)": [1.93, 1.94, 2.02, 2.19]}, "own_bonds_Å": {"C1–H2": 1.1, "C1–H3": 1.1, "C1–C4": 1.47, "C4–C5": 1.36, "C5–N6": 1.78}, "bader_charge_e": -3.8, "bader_charges_e": {"C1": -0.53, "H2": 0.02, "H3": 0.03, "C4": -0.62, "C5": -0.66, "N6": -2.04}, "work_function_eV": {"clean": 4.6, "with_it": 4.49}, "d_band_centre_of_the_bonded_atoms_when_clean_eV": -3.3, "largest_move_of_a_slab_atom_Å": 0.73, "wavenumbers_cm-1": "177i 174 286 316 351 385 410 435 525 602 636 937 988 1073 1397 1450 2929 2989", "structure_Å": "C1 0.00 0.00 1.75; H2 -0.49 -0.83 2.28; H3 0.01 0.91 2.37; C4 1.31 -0.27 1.14; C5 2.08 -1.36 0.87; N6 3.42 -0.88 -0.20; Al(s) -1.00 0.66 0.04; Al(s) 2.22 0.62 -0.38; Cu(s) 0.45 -1.63 -0.49; Al(s) 2.80 -2.96 0.07; Al(s) 4.37 -1.41 -1.80; Al(s) 4.90 0.44 0.16"}}, "notes_on_the_results": {"doubts": ["N* moves an atom of the slab by 0.82 Å, so it doesn't simply lie on the face as that was cut."]}, "run_times": ["a search for a fragment's poses with the learned potential PET-MAD (78 atoms): 524 s on 16 vCPUs (AMD EPYC).", "a search for a step's saddles with the learned potential PET-MAD (78 atoms): 433 s on 16 vCPUs (AMD EPYC).", "rev-vdW-DF2 search for a saddle and its ends in our DFT code, with the learned potential PET-MAD choosing the steps (78 atoms): 796 s on 16 vCPUs (AMD EPYC).", "rev-vdW-DF2 relaxation of a slab in our DFT code (72 atoms): 53 s on 16 vCPUs (Intel Xeon).", "rev-vdW-DF2 single point on a slab in our DFT code, with a search for lower electronic states, 3 runs (72 to 78 atoms): 18 to 276 s each on 16 vCPUs (AMD EPYC, Intel Xeon).", "r²SCAN+rVV10 single point on a slab in our DFT code, with a search for lower electronic states, 2 runs (72 to 78 atoms): 152 to 205 s each on 16 vCPUs (Intel Xeon).", "optB88-vdW single point on a slab in our DFT code, with a search for lower electronic states, 2 runs (72 to 78 atoms): 28 to 66 s each on 16 vCPUs (AMD EPYC).", "RPBE single point on a slab in our DFT code, with a search for lower electronic states, 2 runs (72 to 78 atoms): 21 to 49 s each on 16 vCPUs (AMD EPYC, Intel Xeon).", "searches for saddles and their ends with a learned potential, and not DFT (78 atoms): 24 s on one shared H100.", "rev-vdW-DF2 force constants of an adsorbate by finite differences in our DFT code (78 atoms): 568 s on 16 vCPUs (Intel Xeon)."]}